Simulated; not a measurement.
{"material": "amorphous SiO₂/largely crystalline HfO₂ with an oxide layer of 50% Ba and 50% Pa", "family": "dipole layers between amorphous silica and largely crystalline hafnia", "design": {"dopant": "Ba", "codopant": "Pa", "share": 50}, "added_cations_1e14_per_cm2": {"Ba": 3.63, "Pa": 3.63}, "method": "Learned potentials made this structure. NEP89 quenched the two films, and PET-MAD relaxed them, and then, with every mass set to 25 u, melted the middle of the stack at 5000 K, held it at 3200 K for 4.5 ps, cooled it to 1400 K in 9 ps and then to 100 K, and relaxed it. r²SCAN at 500 eV (PAW, Γ point, dipole correction) then relaxed it for up to 12 steps, towards 0.12 eV/Å. Atoms tagged 0 stayed where the potentials put them, and those tagged 2 moved as one body. The undoped stacks' and crystalline oxides' values were calculated beforehand in the DFT code, with the same PAW files. A threshold shift is the vacuum step of a blank, which is the same stack with a layer of HfO₂, less this stack's.", "check_against_measurements": "This method missed its check: for six elements, differences between mean shifts were 0.32 V off, where 0.25 was allowed and predicting no change gives 0.44. That supports a large change's direction, and not its size. The other quantities are unchecked. No measured shift was compared for Ba. No measured shift was compared for Pa.", "limits": "There is no silicon channel, gate metal or fixed charge, and the layer was put at the interface by hand. The potentials have no explicit long-range electrostatics. PET-MAD's energies favour large dipoles more than r²SCAN's do, so it probably exaggerates differences between layers. The slab's free faces can set its gap. The melt's height is fixed by an assumed volume for each oxide, which the added thickness mostly repeats.", "note": "This is one small glass. Its step scatters from glass to glass by 0.6 to 1.2 V, depending on the layer, so only the mean of many is a prediction. A state's shares are as the DFT code divides it among the atoms, and another division would give other shares.", "zero_of_the_shifts": "The blank only adds HfO₂ to HfO₂, which should shift nothing, yet its vacuum step lies 0.26 ± 0.05 V from that of the stack with no layer, for an unknown cause. So the zero of these shifts is unsure by about that much, and those from the blank were mostly more negative than the measured ones.", "threshold_shift_of_all_cells_V": {"mean": -0.665, "standard_error": 0.073, "cells": 128, "mean_from_the_stack_with_no_layer": -0.401}, "r2SCAN": {"vacuum_step_hafnia_less_silica_eV": -1.034, "slab_gap_eV": 2.386, "highest_filled_state_shares": {"O": 0.94, "Si": 0.04, "Hf": 0.0, "Pa": 0.01, "Ba": 0.01}, "lowest_empty_state_shares": {"O": 0.11, "Si": 0.0, "Hf": 0.01, "Pa": 0.88, "Ba": 0.0}, "threshold_shift_V": -0.606, "largest_force_left_eV_per_angstrom": 0.068, "dopants": {"Ba": {"effective_coordination_number": 5.51, "oxygen_bond_angstrom": 2.758, "share_of_its_oxygens_on_Si": 0.56, "share_of_its_oxygens_on_Hf": 0.28}, "Pa": {"effective_coordination_number": 4.9, "oxygen_bond_angstrom": 2.157, "share_of_its_oxygens_on_Si": 0.42, "share_of_its_oxygens_on_Hf": 0.32}}, "Si_O_Si_bridges": 42, "oxygens_on_one_Si": 12, "O_O_bonds": 0}, "HSE06_on_that_structure": {"vacuum_step_hafnia_less_silica_eV": -1.157, "slab_gap_eV": 3.844}, "structure_from_the_learned_potentials": {"cell_angstrom": [10.5, 10.5, 30.0], "elements": "O O Si O Si O Si O O O O Si O Si O O Si O O O O O O Si O O O O Si O O O Si Si Si O O Si O O Si O Si O O Si Si O O Si O Si Si O Si Si O O O O O O O O O O O Si O O Si Si O O Hf Hf O O O Hf Hf O O O O Hf Hf O Hf O Hf Hf O O O O O O O Hf Hf O O O O O O O O O Hf Hf O O O Hf Hf O O Hf O Hf O O O O Hf O Hf Hf O Hf Hf O O O O O Hf O Hf O O O O O O O O O O O O Pa Pa Pa Ba Ba O O O Pa Ba O Ba O", "tags": "0000110011101101010100000011000010000101101100111010111101000110010010101112212211121221222121112122111121111221121212222122211122211222121212211111111111111111111111", "positions_angstrom": [[2.664, 7.051, 7.568], [5.564, 3.476, 8.039], [6.219, 0.589, 7.069], [2.446, 10.055, 8.979], [1.98, 7.239, 15.928], [6.336, 1.274, 10.778], [6.163, 3.412, 6.538], [1.375, 8.033, 5.535], [5.284, 8.4, 11.843], [6.679, 6.709, 10.176], [0.361, 10.196, 10.258], [8.824, 4.387, 7.356], [0.881, 7.343, 17.142], [4.037, 5.742, 13.302], [7.292, 1.156, 8.181], [10.479, 8.023, 12.184], [5.41, 6.345, 6.045], [4.086, 7.16, 9.875], [6.736, 7.254, 5.736], [6.528, 3.191, 12.644], [0.376, 8.959, 7.786], [8.032, 5.595, 8.036], [9.531, 3.603, 8.597], [0.558, 3.048, 8.619], [3.46, 4.846, 8.617], [6.916, 9.828, 6.334], [4.924, 5.796, 11.937], [4.672, 3.394, 10.483], [0.179, 8.973, 6.188], [4.008, 6.889, 5.351], [3.392, 2.081, 8.639], [5.607, 4.732, 5.721], [1.737, 4.722, 14.546], [7.649, 8.38, 6.526], [3.836, 6.4, 8.494], [9.908, 4.815, 6.216], [5.872, 1.86, 6.072], [10.5, 1.185, 10.753], [5.21, 6.528, 7.644], [1.25, 7.793, 9.939], [6.08, 2.926, 11.145], [7.77, 8.082, 8.137], [5.295, 7.03, 10.946], [9.213, 7.078, 10.026], [9.162, 8.438, 5.889], [3.307, 0.58, 8.017], [7.93, 6.823, 9.123], [8.935, 1.299, 10.322], [5.221, 9.363, 14.299], [0.934, 4.253, 6.11], [2.948, 9.548, 12.74], [4.21, 3.451, 8.903], [7.527, 1.712, 9.686], [4.834, 4.994, 14.468], [1.104, 9.207, 9.204], [4.274, 8.723, 13.113], [0.987, 2.714, 5.489], [2.585, 5.034, 13.186], [1.383, 4.032, 7.64], [1.86, 5.415, 5.477], [4.829, 0.07, 7.765], [0.785, 2.528, 10.154], [7.312, 3.314, 10.076], [2.594, 0.757, 6.562], [7.766, 3.491, 6.557], [3.822, 7.292, 13.74], [0.278, 0.039, 5.681], [2.464, 6.873, 5.948], [0.149, 4.931, 14.553], [0.528, 1.597, 7.87], [0.13, 7.036, 10.889], [1.073, 1.298, 6.34], [7.628, 6.839, 19.861], [9.456, 9.699, 14.05], [8.94, 5.074, 20.429], [2.337, 8.645, 24.228], [0.867, 8.648, 22.835], [2.012, 0.157, 15.207], [8.837, 8.656, 22.628], [2.339, 1.643, 24.228], [6.24, 6.45, 18.414], [7.03, 1.486, 18.274], [4.824, 3.429, 21.057], [1.191, 10.397, 24.649], [6.849, 9.759, 16.981], [2.338, 5.141, 24.226], [10.255, 3.395, 23.113], [10.141, 5.432, 18.837], [7.592, 5.147, 24.212], [3.636, 6.894, 24.598], [5.001, 6.896, 23.123], [5.158, 8.789, 16.238], [3.635, 10.394, 24.603], [6.192, 7.146, 16.559], [5.001, 8.379, 18.74], [10.026, 7.005, 20.964], [8.838, 1.646, 22.63], [2.349, 6.66, 20.079], [0.87, 5.144, 22.83], [4.999, 10.396, 23.125], [3.637, 5.076, 20.531], [9.681, 1.489, 18.642], [9.617, 8.704, 18.843], [7.478, 3.933, 19.936], [3.584, 8.65, 22.642], [2.058, 1.655, 17.368], [4.777, 6.883, 21.019], [2.054, 8.951, 19.086], [5.007, 1.803, 14.485], [6.113, 8.647, 22.829], [5.002, 3.395, 23.122], [8.532, 10.44, 17.977], [10.107, 3.473, 21.012], [6.115, 1.644, 22.836], [2.376, 3.606, 20.177], [10.256, 6.896, 23.111], [3.67, 8.413, 20.326], [8.888, 6.899, 24.581], [6.445, 10.394, 24.647], [7.59, 8.647, 24.214], [8.841, 5.148, 22.628], [6.132, 3.302, 18.598], [1.191, 3.396, 24.649], [8.886, 10.398, 24.591], [3.587, 1.642, 22.642], [9.86, 10.265, 21.048], [10.425, 1.562, 20.425], [2.041, 3.217, 15.061], [7.593, 1.645, 24.218], [10.253, 10.398, 23.115], [3.635, 3.391, 24.598], [5.583, 0.061, 18.768], [8.587, 8.581, 20.569], [6.115, 5.147, 22.828], [6.446, 3.399, 24.644], [1.194, 6.893, 24.644], [5.146, 3.179, 16.73], [8.886, 3.397, 24.584], [0.623, 7.167, 19.144], [3.587, 5.142, 22.642], [3.384, 1.93, 20.538], [0.869, 1.647, 22.833], [6.447, 6.898, 24.642], [4.52, 10.307, 20.662], [1.162, 7.938, 14.729], [4.264, 10.474, 17.125], [4.608, 1.848, 18.984], [7.348, 9.842, 19.669], [3.183, 8.203, 16.41], [2.379, 5.7, 15.719], [0.416, 5.527, 11.198], [10.096, 10.183, 16.716], [4.86, 5.096, 18.899], [6.575, 3.976, 15.076], [3.591, 1.895, 15.835], [0.819, 9.67, 13.355], [10.224, 3.401, 16.816], [9.119, 7.254, 15.222], [7.094, 4.817, 17.472], [8.079, 2.622, 15.281], [7.793, 5.359, 14.237], [1.62, 10.058, 17.24], [9.412, 4.086, 12.371], [1.727, 0.946, 20.122], [7.24, 0.612, 13.495], [0.141, 1.201, 12.346]]}, "structure_after_r2SCAN": {"cell_angstrom": [10.5, 10.5, 30.0], "elements": "O O Si O Si O Si O O O O Si O Si O O Si O O O O O O Si O O O O Si O O O Si Si Si O O Si O O Si O Si O O Si Si O O Si O Si Si O Si Si O O O O O O O O O O O Si O O Si Si O O Hf Hf O O O Hf Hf O O O O Hf Hf O Hf O Hf Hf O O O O O O O Hf Hf O O O O O O O O O Hf Hf O O O Hf Hf O O Hf O Hf O O O O Hf O Hf Hf O Hf Hf O O O O O Hf O Hf O O O O O O O O O O O O Pa Pa Pa Ba Ba O O O Pa Ba O Ba O", "tags": "0000110011101101010100000011000010000101101100111010111101000110010010101112212211121221222121112122111121111221121212222122211122211222121212211111111111111111111111", "positions_angstrom": [[2.664, 7.051, 7.568], [5.564, 3.476, 8.039], [6.219, 0.589, 7.069], [2.446, 10.055, 8.979], [1.813, 7.106, 15.823], [6.318, 1.216, 10.743], [6.163, 3.412, 6.538], [1.375, 8.033, 5.535], [5.284, 8.369, 11.847], [6.693, 6.713, 10.167], [0.38, 10.12, 10.309], [8.824, 4.387, 7.356], [0.668, 7.168, 16.991], [4.032, 5.651, 13.224], [7.292, 1.156, 8.181], [10.59, 7.773, 12.121], [5.41, 6.345, 6.045], [4.091, 7.173, 9.864], [6.736, 7.254, 5.736], [6.522, 3.11, 12.617], [0.376, 8.959, 7.786], [8.032, 5.595, 8.036], [9.531, 3.603, 8.597], [0.558, 3.048, 8.619], [3.46, 4.846, 8.617], [6.916, 9.828, 6.334], [4.943, 5.756, 11.877], [4.673, 3.364, 10.476], [0.179, 8.973, 6.188], [4.008, 6.889, 5.351], [3.392, 2.081, 8.639], [5.607, 4.732, 5.721], [1.711, 4.61, 14.39], [7.649, 8.38, 6.526], [3.836, 6.4, 8.494], [9.908, 4.815, 6.216], [5.872, 1.86, 6.072], [10.504, 1.14, 10.745], [5.21, 6.528, 7.644], [1.288, 7.727, 9.86], [6.066, 2.86, 11.126], [7.77, 8.082, 8.137], [5.303, 7.017, 10.926], [9.231, 7.063, 9.995], [9.162, 8.438, 5.889], [3.307, 0.58, 8.017], [7.938, 6.821, 9.113], [8.942, 1.227, 10.29], [5.067, 9.313, 14.282], [0.934, 4.253, 6.11], [2.869, 9.425, 12.621], [4.21, 3.451, 8.903], [7.531, 1.664, 9.689], [4.81, 4.882, 14.378], [1.123, 9.172, 9.199], [4.198, 8.642, 13.068], [0.987, 2.714, 5.489], [2.577, 4.956, 13.046], [1.383, 4.032, 7.64], [1.86, 5.415, 5.477], [4.829, 0.07, 7.765], [0.78, 2.476, 10.143], [7.316, 3.26, 10.08], [2.594, 0.757, 6.562], [7.766, 3.491, 6.557], [3.788, 7.195, 13.688], [0.278, 0.039, 5.681], [2.464, 6.873, 5.948], [0.126, 4.808, 14.353], [0.528, 1.597, 7.87], [0.188, 6.883, 10.761], [1.073, 1.298, 6.34], [7.439, 6.697, 19.682], [9.347, 9.491, 13.801], [8.737, 4.924, 20.268], [2.057, 8.471, 24.068], [0.586, 8.474, 22.674], [1.88, -0.023, 15.121], [8.557, 8.482, 22.467], [2.058, 1.469, 24.067], [6.068, 6.229, 18.264], [6.839, 1.351, 18.231], [4.592, 3.256, 20.88], [0.911, 10.222, 24.488], [6.635, 9.669, 16.859], [2.058, 4.967, 24.065], [9.974, 3.22, 22.952], [9.928, 5.269, 18.667], [7.311, 4.972, 24.052], [3.356, 6.72, 24.438], [4.72, 6.721, 22.962], [4.966, 8.612, 16.189], [3.354, 10.22, 24.443], [6.097, 7.032, 16.458], [4.809, 8.212, 18.578], [9.808, 6.833, 20.807], [8.557, 1.471, 22.47], [2.12, 6.479, 19.931], [0.589, 4.97, 22.669], [4.718, 10.221, 22.964], [3.387, 4.902, 20.362], [9.54, 1.313, 18.463], [9.442, 8.564, 18.695], [7.188, 3.911, 19.783], [3.303, 8.475, 22.482], [1.877, 1.478, 17.19], [4.532, 6.698, 20.866], [1.843, 8.757, 18.931], [4.987, 1.752, 14.407], [5.833, 8.472, 22.668], [4.722, 3.22, 22.962], [8.328, 10.3, 17.828], [9.837, 3.288, 20.846], [5.835, 1.469, 22.675], [2.127, 3.409, 20.047], [9.976, 6.721, 22.95], [3.456, 8.231, 20.145], [8.608, 6.724, 24.42], [6.165, 10.219, 24.486], [7.31, 8.472, 24.054], [8.561, 4.973, 22.467], [5.858, 3.133, 18.514], [0.91, 3.221, 24.488], [8.606, 10.224, 24.43], [3.307, 1.468, 22.481], [9.632, 10.118, 20.886], [10.244, 1.391, 20.257], [2.017, 3.105, 14.905], [7.312, 1.47, 24.058], [9.972, 10.224, 22.955], [3.355, 3.217, 24.438], [5.39, -0.09, 18.654], [8.38, 8.42, 20.4], [5.835, 4.972, 22.668], [6.166, 3.225, 24.483], [0.913, 6.718, 24.483], [4.909, 2.992, 16.634], [8.606, 3.223, 24.423], [0.409, 7.006, 18.992], [3.307, 4.967, 22.481], [3.151, 1.744, 20.383], [0.589, 1.472, 22.673], [6.167, 6.723, 24.481], [4.305, 10.126, 20.531], [1.038, 7.847, 14.624], [4.052, 10.322, 17.024], [4.378, 1.665, 18.845], [7.145, 9.666, 19.512], [2.991, 8.067, 16.355], [2.285, 5.595, 15.589], [0.437, 5.344, 10.92], [9.869, 9.986, 16.541], [4.604, 4.944, 18.733], [6.468, 3.732, 15.004], [3.478, 1.702, 15.699], [0.732, 9.522, 13.206], [10.116, 3.216, 16.583], [8.974, 7.134, 15.111], [6.84, 4.59, 17.292], [7.962, 2.324, 15.206], [7.793, 5.087, 14.292], [1.385, 9.937, 17.134], [9.339, 4.02, 12.252], [1.526, 0.733, 19.907], [7.159, 0.44, 13.463], [0.116, 1.148, 12.339]]}, "run_times": ["melt and quench of 2 cells with the learned potential PET-MAD, 64 runs (166 atoms): 2,533 to 7,048 s each on 4 vCPUs (AMD EPYC, Intel Xeon).", "r²SCAN relaxation, 128 runs (166 atoms): 292 to 1,799 s each on 16 vCPUs (AMD EPYC, Intel Xeon).", "HSE06 single point, 4 runs (166 atoms): 450 to 884 s each on 16 vCPUs (AMD EPYC, Intel Xeon)."]}